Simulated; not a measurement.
{"formula": "Ca2LaAu2", "space_group": "Pmmn", "property": "electric field gradients and quadrupole couplings", "method": {"name": "r²SCAN", "program": "dft", "known_error": "These runs use's own PAW data, which differ from the ground state's."}, "notes": ["The gradients are for atoms at rest. Vzz is the tensor's principal value of largest size. A coupling is the size of eQVzz/h, for the isotope's tabulated quadrupole moment Q (Stone, IAEA, INDC(NDS)-0833, 2021). A site's number counts its element's sites in the structure's order.", "Spin–orbit coupling is left out, which can move the gradients at and beside Au. In our tests it moved some heavy elements' by next to nothing, and Bi's in Bi₂Se₃ by over half."], "caution": "Some of these results are doubtful; see the notes after them.", "values": {"sites": {"Ca1": {"Vzz_1e21_V_per_m2": -0.4, "asymmetry": 0.21, "isotope": "43Ca", "quadrupole_coupling_size_MHz": 0.391, "highest_NQR_line_MHz": 0.083}, "Ca2": {"Vzz_1e21_V_per_m2": 0.84, "asymmetry": 0.17, "isotope": "43Ca", "quadrupole_coupling_size_MHz": 0.829, "highest_NQR_line_MHz": 0.177}, "La": {"Vzz_1e21_V_per_m2": 3.74, "asymmetry": 0.84, "isotope": "139La", "quadrupole_coupling_size_MHz": 18.6, "highest_NQR_line_MHz": 3.69}, "Au1": {"Vzz_1e21_V_per_m2": 5.92, "asymmetry": 0.67, "Vzz_axis": "along a", "isotope": "197Au", "quadrupole_coupling_size_MHz": 78.2, "highest_NQR_line_MHz": 41.9}, "Au2": {"Vzz_1e21_V_per_m2": -7.03, "asymmetry": 0.64, "Vzz_axis": "along c", "isotope": "197Au", "quadrupole_coupling_size_MHz": 92.9, "highest_NQR_line_MHz": 49.5}}}, "structure": {"origin_choice": 2, "cell": {"a": 5.092, "b": 5.206, "c": 11.003}, "sites": [["Ca", "2a", 0.25, 0.25, 0.0048], ["Ca", "2a", 0.25, 0.25, 0.3304], ["La", "2a", 0.25, 0.25, 0.6649], ["Au", "2b", 0.25, 0.75, 0.1634], ["Au", "2b", 0.25, 0.75, 0.5097]], "relaxed_in": "r²SCAN", "starting_structure": "a calculated one from the Alexandria database"}, "ground_state": {"method": "r²SCAN", "program": "dft", "energy_above_hull_meV_per_atom": 64, "magnetic_order": "none"}, "notes_on_the_results": {"notes": ["By Löwdin's projections in the DFT code, Au1's d orbitals hold 9.65 electrons, and dxy + dx²−y² − (dxz + dyz)/2 − dz² is +0.02, with z along the axis of Vzz; Au2's d orbitals hold 9.61 electrons, and dxy + dx²−y² − (dxz + dyz)/2 − dz² is +0.01, with z along the axis of Vzz. These counts move charge from anions to cations, so they compare only between sites with like neighbours, and to about 0.03 electron. A positive imbalance makes Vzz more positive, but uneven p orbitals, which aren't counted, often outweigh it.", "The gradient at Au1 and Au2 is less sure than the known error says. Those of linear gold(I) were 11 to 38% too small, and those of square-planar gold(III) up to 1.9 mm/s off, most of all where the measured one is near zero.", "At Ca1, Ca2 and La, a coarser mesh of k-points may change the gradient by up to a quarter, or by 0.04 × 10²¹ V/m² where it is small.", "Where the asymmetry is near 1, Vzz's sign and axis say little."]}, "run_times": {"this_property": ["r²SCAN single point with electric field gradients (10 atoms, 1,280 k-points): 4.2 min on 4 vCPUs (Intel Xeon).", "r²SCAN single point with electric field gradients on a coarser k-mesh as a check (10 atoms, 648 k-points): 2.9 min on 4 vCPUs (Intel Xeon).", "r²SCAN single point (10 atoms, 294 k-points): 63 s on 4 vCPUs (Intel Xeon).", "Together these used 33 vCPU-minutes."]}}